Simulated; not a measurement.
{"formula": "PbMnI4", "space_group": "C2/m", "property": "magnetic ordering temperature, exchange couplings and magnons", "method": {"name": "r²SCAN+U+rVV10 (U = 1.7 eV on Mn) fit to collinear orders' energies, with a classical Monte Carlo", "program": "The DFT code and UppASD 6.0.2", "known_error": "On oxides and fluorides with a U it was mostly too low, and came within a quarter of the measured ordering temperature for 7 of 9 in our first test but only 1 of 11 in a second, where it gave 0.1 to 2 times the measured one, and it was far too high for a ferromagnetic iodide."}, "notes": ["These values belong to the calculated collinear order, which may well not be the real one, and another order would have others.", "The couplings are from the energies of collinear orders, with the relaxed crystal held. 16 runs were made, in cells of up to 24 atoms. The k-meshes have 12 to 36 points.", "The Curie–Weiss temperature is much rougher than an ordering temperature, and can have the wrong sign where couplings compete.", "With the same couplings, quantum spins S would have mean-field and Curie–Weiss temperatures (S + 1)/S times as large as these classical ones.", "With a U the couplings and magnons may still be too strong. Classical spins order too low, which can hide that in the temperature.", "The values leave out spin–orbit coupling.", "The remaining notes are on the crystal's structure and ground state.", "In our tests on five chlorides and bromides, the gap in r²SCAN with a U was up to 1.5 eV too narrow.", "With spin–orbit coupling a gap in r²SCAN+U+rVV10 is usually too narrow, so it needn't be nearer the real one than the gap without.", "r²SCAN+U+rVV10 can choose the wrong magnetic order, or give one to a crystal that really has none."], "caution": "Some of these results are doubtful; see the notes after them.", "values": {"neel_temperature_K": null}, "structure": {"cell": {"a": 15.674, "b": 4.316, "c": 7.731, "beta": 118}, "sites": [["Pb", "2a", 0, 0, 0], ["Mn", "2d", 0, 0.5, 0.5], ["I", "4i", 0.1228, 0, 0.7645], ["I", "4i", 0.3712, 0, 0.6772]], "relaxed_in": "r²SCAN+U+rVV10 (U = 1.7 eV on Mn)", "starting_structure": "a calculated one from the Alexandria database"}, "ground_state": {"method": "r²SCAN+U+rVV10", "program": "dft", "energy_above_hull_meV_per_atom": 21, "magnetic_order": "antiferromagnetic"}, "notes_on_the_results": {"notes": ["The fit is too poor for any of the figures below to be given as a value. Such a misfit comes from couplings of more than two spins, from orbitals that are filled differently in different orders, or from longer couplings than could be fitted.", "They are fitted to E = −Σ J e·e over pairs of unit vectors, so a positive J favours parallel spins. There are 5 couplings, out to 8.6 Å, which take in those of longer bonds. Of the couplings, 2 are too small to tell from none, and taken as none. The fit misses the energies by 0.21 meV per spin, where those energies span 1.4 meV per spin. The spins are Mn 5.0 μB, by the orders' net moments.", "The chief couplings in meV, each with the first atom's number of such neighbours and how their spins lie: Mn–Mn +0.45 (2 at 4.32 Å, parallel), −0.17 (4 at 8.13 Å, opposed), −0.11 (4 at 8.30 Å, parallel).", "All of one atom's couplings add up to: Mn +1.14 meV. In such a sum each counts as positive where it favours this order. In the model, parallel spins lie 0.69 meV per spin above this order, with the structure held.", "Cooled in UppASD, the model ends in another collinear order, 0.44 meV per spin below this order. That gain is 43.7% of the cooled state's energy. In that state the Mn–Mn pairs at 8.30 Å that are parallel in this order have a mean cosine of −1.00.", "In a classical Monte Carlo (UppASD) the cooled state orders at 5.7 K, against 7.8 K in mean field. That state isn't the collinear order that was calculated. The Curie–Weiss temperature is −0.95 K for these classical spins."]}, "run_times": {"this_property": ["r²SCAN+U+rVV10 single point, 14 runs (spin-polarised): from 4 s (12 atoms, 36 k-points) to 21 s (24 atoms, 12 k-points) on 16 vCPUs, summing to 2.5 min.", "r²SCAN+U+rVV10 single point, 2 runs (12 atoms, 24 k-points, spin-polarised): 21 to 28 s each on 4 vCPUs (Intel Xeon).", "UppASD, classical Heisenberg Monte Carlo temperature scan with the model's ground state (2 spins and 10 couplings per cell, supercells of some thousands of spins): 17 s on 16 vCPUs (Intel Xeon).", "Together these used 48 vCPU-minutes."]}}